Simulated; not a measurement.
{"formula": "Ca3GaN3", "space_group": "P2_1/c", "property": "orbital make-up of the electronic states", "method": {"name": "r²SCAN, with Löwdin's projections of the states", "program": "our DFT code", "known_error": "In our tests on 61 crystals, our DFT code and VASP agreed within 0.05 eV on a centre and 1 point on a share nine times in ten, but another choice of orbitals often changes a share by 10 to 60% of itself, and typically moves a centre by 0.1 eV, or by 0.3 for an early metal's d and 0.7 for a metal's p."}, "notes": ["Our DFT code projects the states on free atoms' orbitals, made orthogonal by Löwdin's method, and our own script averages over energy, so counts and shares are approximate.", "A shell's centre is the mean energy of the middle 80% of its filled states, over all its element's atoms, and its marks are the means around their 10% and 90% points. Its count includes its share of the bonds, so a formally empty shell has one too.", "Energies are from the valence-band top, and states are counted down to −12 eV, or −17 for Ga 4s. A shell may have gaps between its marks, so its centre is a mean and needn't be a level. Weight in a distant band can pull a mark far out, and the centre too.", "The shares of the highest filled and the lowest empty state are means over any states that are degenerate with them. Those within 0.3 eV can differ, since a flatter band nearby can outweigh that state.", "The empty d shell of Ca is projected on for the shares, and not for the counts.", "The d shell of Ca is wide enough to take in part of the neighbours' states, so its weight in the filled states can be too high.", "The remaining notes are on the crystal's structure and ground state.", "The gap in r²SCAN is typically 20 to 30% too narrow, by our tests."], "caution": "Some of these results are doubtful; see the notes after them.", "structure": {"cell": {"a": 6.94, "b": 6.09, "c": 9.843, "beta": 93.51}, "sites": [["Ca", "4e", 0.0846, 0.1511, 0.149], ["Ca", "4e", 0.3482, 0.7281, 0.8044], ["Ca", "4e", 0.3803, 0.2192, 0.9267], ["Ga", "4e", 0.1639, 0.5987, 0.0594], ["N", "4e", 0.1031, 0.0334, 0.3754], ["N", "4e", 0.2639, 0.6096, 0.5249], ["N", "4e", 0.3543, 0.0711, 0.6695]], "relaxed_in": "r²SCAN", "starting_structure": "a guess, made by putting other elements into another crystal's structure, and relaxing or resizing it with learned potentials"}, "values": {"filled_shells": {"Ga 4s": {"electrons_per_atom": 0.8, "centre_eV": -7.31, "lower_mark_eV": -14.1, "upper_mark_eV": -4.2}, "Ga 4p": {"electrons_per_atom": 1.4, "centre_eV": -4.4, "lower_mark_eV": -11.8, "upper_mark_eV": -1.5}, "N 2p": {"electrons_per_atom": 4.7, "centre_eV": -1.27, "lower_mark_eV": -3.5, "upper_mark_eV": -0.2}}, "shares_within_0.3_eV_of_the_valence_band_top_percent": {"N 2p": 85, "Ca 3d": 11, "the rest": 4}, "shares_within_0.3_eV_of_the_conduction_band_bottom_percent": {"Ca 3d": 8, "N 2p": 7, "Ga 4s": 4, "Ga 4p": 1, "the rest": 79}, "shares_of_the_highest_filled_state_percent": {"N 2p": 89, "Ca 3d": 6, "the rest": 4}, "shares_of_the_lowest_empty_state_percent": {"Ca 3d": 5, "Ga 4s": 4, "N 2p": 3, "Ga 4p": 1, "the rest": 87}}, "ground_state": {"method": "r²SCAN", "program": "our DFT code", "energy_above_hull_meV_per_atom": 16, "magnetic_order": "none"}, "notes_on_the_results": {"notes": ["What a shell has below the lowest energy that is counted, as in the 2s bands of N, O and F, is left out, so its count can be short. That limit may run through a band here, so the marks and centres of Ga 4p may depend on it.", "The rest of the states lies in shells that aren't named, such as most elements' outer s, or in no orbital, as between the atoms. At the conduction-band bottom it is so large that the named shells are a poor description. Most metals' empty p shells aren't projected on, so their neighbours' counts and shares take in part of that weight.", "The remaining notes are on the crystal's structure and ground state.", "The crystal lies 16 meV per atom above another structure of this formula, one from the Materials Project in space group P6_3/m."]}, "run_times": {"this_property": ["Our DFT code, r²SCAN single point with density of states, 2 runs (28 atoms, 48 k-points, 432-point k-mesh for the density of states): 55 to 65 s each on 16 vCPUs (AMD EPYC).", "Of these, the runs added for the analysis of the shells (methods run: r²SCAN) used 17 vCPU-minutes.", "Of these, the runs added for the analysis of the band edges (methods run: r²SCAN) used 15 vCPU-minutes.", "A calculation may also rest on runs that weren't added for it."]}}